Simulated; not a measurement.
{"material": "amorphous Si₀.₆Mg₀.₄O₁.₆ on GaN", "family": "amorphous insulators on GaN and silicon carbide", "design": {"channel": "GaN", "host": "Si", "guest": "Mg", "share": 0.4, "nitrogen": 0}, "what": "one periodic stack of amorphous Si₀.₆Mg₀.₄O₁.₆ and GaN(0001), with two interfaces", "formula": "Ga120Mg20H18N120O89Si30", "method": "Quenched from the melt with the learned potential PET-MAD, and partly relaxed in r²SCAN with the channel's inner planes held. The barriers use this stack's line-up, HSE06 edges for the channel, and dielectric-dependent PBE0 edges for the vibrating glass. The channel is two mirrored halves, whose backs are capped with hydrogen and face each other across a gap.", "check_against_measurements": {"summary": "Barriers for holes were compared with 18 photoemission values from three groups, mostly of simple oxides on GaN. A change of insulator within one group's values was 0.63 eV off, against 1.03 eV for predicting no change, but among the metal oxides alone it was hardly better than predicting no change. Barriers for electrons failed the same check (1.6 eV off, no better than no change), and oxynitrides, the interface's own dipole and the other properties are unchecked.", "properties": {"barrier for holes": {"bar": "missed, with an error in a change of 0.63 eV, where 0.5 was allowed and predicting no change gives 1.03", "least_change_taken_as_resolved": "0.65 eV"}}, "failed": {"barrier for electrons": "an error in a change of 1.63 eV, against a bar of 0.50 and 1.60 for predicting no change"}}, "known_limit": "Against 12 measured cases on GaN and SiC, ten of this method's conduction edges were within about 0.8 eV, as often high as low. MgO's was about 3 eV too low, and that of an oxide of Al and Ti 1.5 eV too high. So a change in the barrier for electrons between insulators was no better than predicting none.", "caveats": ["By our own rule, a cell is partly crystallised if its cations' strongest Bragg peak is over half a perfect crystal's. Glassy ones have 0.15 to 0.4 of it, and some lie between.", "The hybrid's gaps of these glasses can miss those of real films by about 2 eV either way. Silica's is 9.9 eV against a measured 8.9 (Afanas'ev and Stesmans, 2000), and MgO's barriers on GaN are 2.3 eV for holes and 0.1 for electrons, against a measured 1.2 and 2.8 (Supardan and colleagues, 2019)."], "against_photoemission": "This very pair wasn't compared. In the check's SiO₂ on GaN, the barrier for holes is within 0.1 eV of the median of 2 series of measurements (whose values span 1.2 eV). This design may miss by another amount.", "quench_ps": 13.8, "partly_crystallised": false, "strongest_bragg_peak_of_the_cations": 0.177, "barriers_ev": {"electrons": 3.508, "holes": 1.342}, "r2scan_gap_at_one_k_point_ev": 1.614, "largest_force_left_ev_angstrom": 0.108, "structure_from_learned_potential": {"lattice_angstrom": [[9.567, 5.524, 0.0], [-9.567, 5.524, 0.0], [0.0, 0.0, 48.389]], "sites_fractional": [["Ga", 0.9945, 0.4931, 0.58], ["Ga", 0.1631, 0.8328, 0.5774], ["Ga", 0.9934, 0.9964, 0.5806], ["Ga", 0.1637, 0.3299, 0.5822], ["Ga", 0.3291, 0.6659, 0.5788], ["Ga", 0.3262, 0.1629, 0.5771], ["Ga", 0.4985, 0.5, 0.5779], ["Ga", 0.6623, 0.8319, 0.5788], ["Ga", 0.4942, 0.9971, 0.5785], ["Ga", 0.6562, 0.3307, 0.5813], ["Ga", 0.8327, 0.6613, 0.5827], ["Ga", 0.8292, 0.1617, 0.5785], ["N", 0.1605, 0.6639, 0.5661], ["N", 0.3298, 0.9983, 0.5646], ["N", 0.1587, 0.1638, 0.5669], ["N", 0.3282, 0.4965, 0.5669], ["N", 0.4969, 0.8319, 0.5659], ["N", 0.4927, 0.3306, 0.5655], ["N", 0.6688, 0.667, 0.5674], ["N", 0.8289, 0.996, 0.5655], ["N", 0.6627, 0.1664, 0.5678], ["N", 0.8269, 0.494, 0.5675], ["N", 0.9939, 0.8301, 0.5675], ["N", 0.9982, 0.328, 0.5668], ["Ga", 0.1658, 0.666, 0.5259], ["Ga", 0.333, 0.9997, 0.525], ["Ga", 0.1649, 0.1667, 0.5263], ["Ga", 0.3319, 0.4988, 0.5263], ["Ga", 0.4998, 0.8332, 0.5257], ["Ga", 0.4996, 0.333, 0.5256], ["Ga", 0.6681, 0.6672, 0.5265], ["Ga", 0.8332, 0.9996, 0.5258], ["Ga", 0.6664, 0.1673, 0.5265], ["Ga", 0.8325, 0.4994, 0.5269], ["Ga", 0.9984, 0.8328, 0.5266], ["Ga", 0.0005, 0.3329, 0.5264], ["N", 0.0, 0.5, 0.5129], ["N", 0.1667, 0.8333, 0.5129], ["N", 0.0, 0.0, 0.5129], ["N", 0.1667, 0.3333, 0.5129], ["N", 0.3333, 0.6667, 0.5129], ["N", 0.3333, 0.1667, 0.5129], ["N", 0.5, 0.5, 0.5129], ["N", 0.6667, 0.8333, 0.5129], ["N", 0.5, 0.0, 0.5129], ["N", 0.6667, 0.3333, 0.5129], ["N", 0.8333, 0.6667, 0.5129], ["N", 0.8333, 0.1667, 0.5129], ["Ga", 0.0, 0.5, 0.4725], ["Ga", 0.1667, 0.8333, 0.4725], ["Ga", 0.0, 0.0, 0.4725], ["Ga", 0.1667, 0.3333, 0.4725], ["Ga", 0.3333, 0.6667, 0.4725], ["Ga", 0.3333, 0.1667, 0.4725], ["Ga", 0.5, 0.5, 0.4725], ["Ga", 0.6667, 0.8333, 0.4725], ["Ga", 0.5, 0.0, 0.4725], ["Ga", 0.6667, 0.3333, 0.4725], ["Ga", 0.8333, 0.6667, 0.4725], ["Ga", 0.8333, 0.1667, 0.4725], ["N", 0.1667, 0.6667, 0.4593], ["N", 0.3333, 1.0, 0.4593], ["N", 0.1667, 0.1667, 0.4593], ["N", 0.3333, 0.5, 0.4593], ["N", 0.5, 0.8333, 0.4593], ["N", 0.5, 0.3333, 0.4593], ["N", 0.6667, 0.6667, 0.4593], ["N", 0.8333, 1.0, 0.4593], ["N", 0.6667, 0.1667, 0.4593], ["N", 0.8333, 0.5, 0.4593], ["N", 0.0, 0.8333, 0.4593], ["N", 1.0, 0.3333, 0.4593], ["Ga", 0.1667, 0.6667, 0.4188], ["Ga", 0.3333, 1.0, 0.4188], ["Ga", 0.1667, 0.1667, 0.4188], ["Ga", 0.3333, 0.5, 0.4188], ["Ga", 0.5, 0.8333, 0.4188], ["Ga", 0.5, 0.3333, 0.4188], ["Ga", 0.6667, 0.6667, 0.4188], ["Ga", 0.8333, 1.0, 0.4188], ["Ga", 0.6667, 0.1667, 0.4188], ["Ga", 0.8333, 0.5, 0.4188], ["Ga", 0.0, 0.8333, 0.4188], ["Ga", 1.0, 0.3333, 0.4188], ["N", 0.0, 0.5, 0.4056], ["N", 0.1667, 0.8333, 0.4056], ["N", 0.0, 0.0, 0.4056], ["N", 0.1667, 0.3333, 0.4056], ["N", 0.3333, 0.6667, 0.4056], ["N", 0.3333, 0.1667, 0.4056], ["N", 0.5, 0.5, 0.4056], ["N", 0.6667, 0.8333, 0.4056], ["N", 0.5, 0.0, 0.4056], ["N", 0.6667, 0.3333, 0.4056], ["N", 0.8333, 0.6667, 0.4056], ["N", 0.8333, 0.1667, 0.4056], ["Ga", 0.0, 0.5, 0.3651], ["Ga", 0.1667, 0.8333, 0.3651], ["Ga", 0.0, 0.0, 0.3651], ["Ga", 0.1667, 0.3333, 0.3651], ["Ga", 0.3333, 0.6667, 0.3651], ["Ga", 0.3333, 0.1667, 0.3651], ["Ga", 0.5, 0.5, 0.3651], ["Ga", 0.6667, 0.8333, 0.3651], ["Ga", 0.5, 0.0, 0.3651], ["Ga", 0.6667, 0.3333, 0.3651], ["Ga", 0.8333, 0.6667, 0.3651], ["Ga", 0.8333, 0.1667, 0.3651], ["N", 0.1667, 0.6667, 0.3519], ["N", 0.3333, 1.0, 0.3519], ["N", 0.1667, 0.1667, 0.3519], ["N", 0.3333, 0.5, 0.3519], ["N", 0.5, 0.8333, 0.3519], ["N", 0.5, 0.3333, 0.3519], ["N", 0.6667, 0.6667, 0.3519], ["N", 0.8333, 1.0, 0.3519], ["N", 0.6667, 0.1667, 0.3519], ["N", 0.8333, 0.5, 0.3519], ["N", 0.0, 0.8333, 0.3519], ["N", 1.0, 0.3333, 0.3519], ["H", 0.3333, 1.0, 0.3308], ["H", 0.1667, 0.1667, 0.3308], ["H", 0.3333, 0.5, 0.3308], ["H", 0.5, 0.8333, 0.3308], ["H", 0.6667, 0.6667, 0.3308], ["H", 0.6667, 0.1667, 0.3308], ["H", 0.8333, 0.5, 0.3308], ["H", 0.0, 0.8333, 0.3308], ["H", 1.0, 0.3333, 0.3308], ["Ga", 0.0039, 0.5018, 0.0025], ["Ga", 0.1702, 0.8342, 0.0004], ["Ga", 0.002, 0.998, 0.0013], ["Ga", 0.1714, 0.3341, 0.0078], ["Ga", 0.3361, 0.6705, 0.9998], ["Ga", 0.3416, 0.1724, 0.9988], ["Ga", 0.5014, 0.5013, 0.0012], ["Ga", 0.671, 0.8398, 0.9994], ["Ga", 0.5, 0.9996, 0.9997], ["Ga", 0.6665, 0.3342, 0.9989], ["Ga", 0.839, 0.6665, 0.9971], ["Ga", 0.8361, 0.1668, 0.0004], ["N", 0.1707, 0.6674, 0.0143], ["N", 0.3341, 0.0028, 0.0129], ["N", 0.1711, 0.1665, 0.0131], ["N", 0.3346, 0.5031, 0.0147], ["N", 0.5027, 0.8341, 0.0133], ["N", 0.5038, 0.3374, 0.0141], ["N", 0.6737, 0.6712, 0.0111], ["N", 0.8383, 0.0035, 0.0139], ["N", 0.6696, 0.1678, 0.0124], ["N", 0.8341, 0.4997, 0.0128], ["N", 0.0007, 0.8306, 0.0133], ["N", 0.0023, 0.3331, 0.0134], ["Ga", 0.168, 0.6674, 0.0541], ["Ga", 0.3334, 0.0003, 0.0533], ["Ga", 0.1677, 0.1645, 0.0544], ["Ga", 0.3354, 0.5026, 0.0549], ["Ga", 0.5006, 0.8337, 0.0535], ["Ga", 0.5006, 0.3335, 0.0538], ["Ga", 0.669, 0.6682, 0.0527], ["Ga", 0.8336, 0.0001, 0.0539], ["Ga", 0.6664, 0.1669, 0.0532], ["Ga", 0.8321, 0.5002, 0.0533], ["Ga", 0.9996, 0.8316, 0.0534], ["Ga", 0.9984, 0.333, 0.0548], ["N", 0.0, 0.5, 0.0669], ["N", 0.1667, 0.8333, 0.0669], ["N", 0.0, 0.0, 0.0669], ["N", 0.1667, 0.3333, 0.0669], ["N", 0.3333, 0.6667, 0.0669], ["N", 0.3333, 0.1667, 0.0669], ["N", 0.5, 0.5, 0.0669], ["N", 0.6667, 0.8333, 0.0669], ["N", 0.5, 0.0, 0.0669], ["N", 0.6667, 0.3333, 0.0669], ["N", 0.8333, 0.6667, 0.0669], ["N", 0.8333, 0.1667, 0.0669], ["Ga", 0.0, 0.5, 0.1073], ["Ga", 0.1667, 0.8333, 0.1073], ["Ga", 0.0, 0.0, 0.1073], ["Ga", 0.1667, 0.3333, 0.1073], ["Ga", 0.3333, 0.6667, 0.1073], ["Ga", 0.3333, 0.1667, 0.1073], ["Ga", 0.5, 0.5, 0.1073], ["Ga", 0.6667, 0.8333, 0.1073], ["Ga", 0.5, 0.0, 0.1073], ["Ga", 0.6667, 0.3333, 0.1073], ["Ga", 0.8333, 0.6667, 0.1073], ["Ga", 0.8333, 0.1667, 0.1073], ["N", 0.1667, 0.6667, 0.1206], ["N", 0.3333, 1.0, 0.1206], ["N", 0.1667, 0.1667, 0.1206], ["N", 0.3333, 0.5, 0.1206], ["N", 0.5, 0.8333, 0.1206], ["N", 0.5, 0.3333, 0.1206], ["N", 0.6667, 0.6667, 0.1206], ["N", 0.8333, 1.0, 0.1206], ["N", 0.6667, 0.1667, 0.1206], ["N", 0.8333, 0.5, 0.1206], ["N", 0.0, 0.8333, 0.1206], ["N", 1.0, 0.3333, 0.1206], ["Ga", 0.1667, 0.6667, 0.161], ["Ga", 0.3333, 1.0, 0.161], ["Ga", 0.1667, 0.1667, 0.161], ["Ga", 0.3333, 0.5, 0.161], ["Ga", 0.5, 0.8333, 0.161], ["Ga", 0.5, 0.3333, 0.161], ["Ga", 0.6667, 0.6667, 0.161], ["Ga", 0.8333, 1.0, 0.161], ["Ga", 0.6667, 0.1667, 0.161], ["Ga", 0.8333, 0.5, 0.161], ["Ga", 0.0, 0.8333, 0.161], ["Ga", 1.0, 0.3333, 0.161], ["N", 0.0, 0.5, 0.1742], ["N", 0.1667, 0.8333, 0.1742], ["N", 0.0, 0.0, 0.1742], ["N", 0.1667, 0.3333, 0.1742], ["N", 0.3333, 0.6667, 0.1742], ["N", 0.3333, 0.1667, 0.1742], ["N", 0.5, 0.5, 0.1742], ["N", 0.6667, 0.8333, 0.1742], ["N", 0.5, 0.0, 0.1742], ["N", 0.6667, 0.3333, 0.1742], ["N", 0.8333, 0.6667, 0.1742], ["N", 0.8333, 0.1667, 0.1742], ["Ga", 0.0, 0.5, 0.2147], ["Ga", 0.1667, 0.8333, 0.2147], ["Ga", 0.0, 0.0, 0.2147], ["Ga", 0.1667, 0.3333, 0.2147], ["Ga", 0.3333, 0.6667, 0.2147], ["Ga", 0.3333, 0.1667, 0.2147], ["Ga", 0.5, 0.5, 0.2147], ["Ga", 0.6667, 0.8333, 0.2147], ["Ga", 0.5, 0.0, 0.2147], ["Ga", 0.6667, 0.3333, 0.2147], ["Ga", 0.8333, 0.6667, 0.2147], ["Ga", 0.8333, 0.1667, 0.2147], ["N", 0.1667, 0.6667, 0.2279], ["N", 0.3333, 1.0, 0.2279], ["N", 0.1667, 0.1667, 0.2279], ["N", 0.3333, 0.5, 0.2279], ["N", 0.5, 0.8333, 0.2279], ["N", 0.5, 0.3333, 0.2279], ["N", 0.6667, 0.6667, 0.2279], ["N", 0.8333, 1.0, 0.2279], ["N", 0.6667, 0.1667, 0.2279], ["N", 0.8333, 0.5, 0.2279], ["N", 0.0, 0.8333, 0.2279], ["N", 1.0, 0.3333, 0.2279], ["H", 0.3333, 1.0, 0.249], ["H", 0.1667, 0.1667, 0.249], ["H", 0.3333, 0.5, 0.249], ["H", 0.5, 0.8333, 0.249], ["H", 0.6667, 0.6667, 0.249], ["H", 0.6667, 0.1667, 0.249], ["H", 0.8333, 0.5, 0.249], ["H", 0.0, 0.8333, 0.249], ["H", 1.0, 0.3333, 0.249], ["O", 0.3403, 0.6571, 0.962], ["O", 0.6294, 0.6205, 0.7748], ["Mg", 0.8906, 0.9146, 0.6889], ["Mg", 0.0635, 0.7637, 0.691], ["O", 0.3854, 0.6402, 0.6653], ["Si", 0.1308, 0.7704, 0.7605], ["Si", 0.8303, 0.6156, 0.653], ["O", 0.4744, 0.4757, 0.7108], ["O", 0.8151, 0.6336, 0.813], ["Si", 0.6973, 0.9338, 0.7331], ["Si", 0.8203, 0.9928, 0.6294], ["Si", 0.6341, 0.8539, 0.84], ["O", 0.7965, 0.0875, 0.7194], ["Mg", 0.155, 0.6653, 0.63], ["O", 0.9485, 0.2023, 0.8434], ["Si", 0.1355, 0.0876, 0.7137], ["Mg", 0.0673, 0.1222, 0.8335], ["O", 0.9204, 0.5476, 0.6681], ["O", 0.8633, 0.1775, 0.9612], ["O", 0.8694, 0.2818, 0.6674], ["O", 0.0255, 0.6391, 0.9182], ["O", 0.4543, 0.9836, 0.6162], ["O", 0.4831, 0.7266, 0.8517], ["O", 0.0169, 0.4849, 0.6168], ["O", 0.5342, 0.8763, 0.7255], ["O", 0.6684, 0.8663, 0.6171], ["Si", 0.5005, 0.0099, 0.9305], ["Si", 0.5414, 0.4053, 0.6355], ["O", 0.5567, 0.3913, 0.8046], ["O", 0.3005, 0.2026, 0.7167], ["Si", 0.0208, 0.8798, 0.8786], ["Si", 0.0154, 0.0095, 0.9322], ["O", 0.0279, 0.2834, 0.9036], ["O", 0.428, 0.3674, 0.7574], ["O", 0.084, 0.9335, 0.7036], ["O", 0.1135, 0.4736, 0.6773], ["O", 0.6216, 0.954, 0.8179], ["Mg", 0.8854, 0.0921, 0.8789], ["Si", 0.2551, 0.6313, 0.6815], ["O", 0.313, 0.3639, 0.8925], ["O", 0.4908, 0.1467, 0.9222], ["O", 0.7432, 0.8262, 0.7202], ["O", 0.89, 0.7541, 0.6709], ["O", 0.5627, 0.1985, 0.6892], ["O", 0.6896, 0.9318, 0.7666], ["O", 0.4704, 0.5091, 0.9649], ["Si", 0.7633, 0.7237, 0.7957], ["O", 0.0825, 0.6852, 0.7877], ["O", 0.7059, 0.7722, 0.8239], ["O", 0.6051, 0.1208, 0.7807], ["O", 0.1533, 0.7897, 0.9637], ["O", 0.5352, 0.9701, 0.6688], ["Si", 0.5058, 0.2704, 0.9429], ["O", 0.9599, 0.9897, 0.6187], ["O", 0.4803, 0.9854, 0.9631], ["O", 0.876, 0.0179, 0.9219], ["O", 0.2926, 0.8145, 0.7543], ["Mg", 0.005, 0.2287, 0.7252], ["Si", 0.4925, 0.4579, 0.7849], ["O", 0.1519, 0.1507, 0.9226], ["O", 0.875, 0.6531, 0.9584], ["O", 0.0615, 0.1415, 0.6912], ["O", 0.0098, 0.0116, 0.867], ["O", 0.4046, 0.3298, 0.6548], ["O", 0.8448, 0.3599, 0.8178], ["O", 0.2696, 0.6511, 0.8797], ["Si", 0.0232, 0.6522, 0.9513], ["O", 0.2894, 0.1147, 0.6145], ["O", 0.3273, 0.026, 0.6593], ["O", 0.1605, 0.8785, 0.8739], ["O", 0.5064, 0.508, 0.6163], ["Si", 0.0396, 0.9842, 0.7718], ["Si", 0.4773, 0.4724, 0.8998], ["Si", 0.3731, 0.8317, 0.7259], ["Si", 0.9475, 0.4289, 0.6824], ["O", 0.4613, 0.6024, 0.9168], ["O", 0.5283, 0.3963, 0.9217], ["Mg", 0.9902, 0.3167, 0.6346], ["Si", 0.2407, 0.4802, 0.8114], ["Si", 0.1768, 0.3001, 0.912], ["O", 0.8516, 0.149, 0.7932], ["O", 0.0853, 0.3707, 0.8018], ["O", 0.045, 0.0751, 0.7433], ["O", 0.601, 0.3241, 0.6175], ["Mg", 0.4923, 0.7808, 0.8927], ["O", 0.3675, 0.2085, 0.9622], ["O", 0.2605, 0.6348, 0.8198], ["O", 0.1992, 0.73, 0.6681], ["O", 0.2016, 0.3662, 0.7321], ["O", 0.8495, 0.6401, 0.6201], ["O", 0.0081, 0.9865, 0.9643], ["O", 0.6947, 0.8919, 0.9629], ["Mg", 0.4881, 0.8252, 0.6405], ["O", 0.4053, 0.8763, 0.9115], ["O", 0.182, 0.8449, 0.6164], ["Mg", 0.8623, 0.6717, 0.9139], ["Si", 0.3754, 0.5502, 0.9469], ["O", 0.7424, 0.5206, 0.7189], ["Mg", 0.9963, 0.3582, 0.9387], ["O", 0.1722, 0.3254, 0.6221], ["Mg", 0.6458, 0.6249, 0.7293], ["O", 0.8803, 0.8487, 0.7776], ["O", 0.8214, 0.4523, 0.7654], ["Si", 0.342, 0.3615, 0.7291], ["O", 0.3704, 0.4911, 0.7947], ["Mg", 0.2091, 0.7699, 0.8968], ["Mg", 0.2135, 0.19, 0.6446], ["O", 0.6472, 0.3295, 0.9615], ["Si", 0.6841, 0.0407, 0.7886], ["O", 0.3323, 0.6691, 0.6164], ["Mg", 0.5663, 0.376, 0.6943], ["O", 0.2679, 0.4537, 0.8443], ["O", 0.2874, 0.6737, 0.7133], ["O", 0.9154, 0.4181, 0.7155], ["O", 0.0944, 0.0786, 0.7983], ["O", 0.8776, 0.7276, 0.8751], ["Si", 0.3184, 0.9926, 0.6267], ["O", 0.6628, 0.045, 0.9233], ["O", 0.0177, 0.6732, 0.7336], ["Si", 0.4493, 0.041, 0.6817], ["O", 0.664, 0.4997, 0.6589], ["Si", 0.7682, 0.0282, 0.9439], ["Si", 0.3122, 0.6183, 0.8507], ["Si", 0.8678, 0.5144, 0.7349], ["Mg", 0.6663, 0.3075, 0.7907], ["Mg", 0.3451, 0.5078, 0.6354], ["O", 0.0018, 0.8795, 0.9145], ["O", 0.8414, 0.143, 0.6168], ["O", 0.5865, 0.5443, 0.8762], ["Mg", 0.9186, 0.5434, 0.8007], ["O", 0.698, 0.9227, 0.8697], ["O", 0.2173, 0.4093, 0.9395], ["O", 0.8048, 0.9881, 0.6622], ["O", 0.0074, 0.5042, 0.9637], ["Si", 0.927, 0.2737, 0.8157], ["Mg", 0.728, 0.101, 0.6815], ["O", 0.355, 0.9448, 0.7076], ["O", 0.1322, 0.9175, 0.7613], ["Mg", 0.7283, 0.6251, 0.8489]]}, "structure_after_r2scan": {"lattice_angstrom": [[9.567, 5.524, 0.0], [-9.567, 5.524, 0.0], [0.0, 0.0, 48.389]], "sites_fractional": [["Ga", 0.9958, 0.494, 0.5801], ["Ga", 0.1643, 0.8339, 0.5781], ["Ga", 0.9938, 0.9964, 0.5805], ["Ga", 0.1653, 0.3304, 0.5827], ["Ga", 0.3303, 0.6658, 0.5794], ["Ga", 0.3261, 0.1636, 0.5779], ["Ga", 0.5006, 0.5012, 0.5782], ["Ga", 0.6634, 0.833, 0.5792], ["Ga", 0.4946, 0.9977, 0.5787], ["Ga", 0.6567, 0.3311, 0.5815], ["Ga", 0.8342, 0.662, 0.5827], ["Ga", 0.8305, 0.1624, 0.5787], ["N", 0.1622, 0.6652, 0.5664], ["N", 0.3302, 0.9995, 0.5648], ["N", 0.1592, 0.1642, 0.567], ["N", 0.3299, 0.497, 0.5671], ["N", 0.4976, 0.8326, 0.5661], ["N", 0.4931, 0.331, 0.5658], ["N", 0.6705, 0.6684, 0.5675], ["N", 0.8293, 0.9967, 0.5654], ["N", 0.6636, 0.167, 0.5679], ["N", 0.8275, 0.4943, 0.5675], ["N", 0.9954, 0.8305, 0.5674], ["N", 0.9995, 0.3287, 0.5669], ["Ga", 0.166, 0.6663, 0.5263], ["Ga", 0.333, 0.9999, 0.5253], ["Ga", 0.165, 0.1669, 0.5266], ["Ga", 0.332, 0.4988, 0.5266], ["Ga", 0.4998, 0.8332, 0.526], ["Ga", 0.4994, 0.3329, 0.5259], ["Ga", 0.6685, 0.6676, 0.5267], ["Ga", 0.8331, 0.9996, 0.5259], ["Ga", 0.6665, 0.1674, 0.5268], ["Ga", 0.8325, 0.4993, 0.527], ["Ga", 0.9987, 0.8328, 0.5267], ["Ga", 0.0009, 0.333, 0.5267], ["N", 0.0, 0.5, 0.5129], ["N", 0.1667, 0.8333, 0.5129], ["N", 0.0, 0.0, 0.5129], ["N", 0.1667, 0.3333, 0.5129], ["N", 0.3333, 0.6667, 0.5129], ["N", 0.3333, 0.1667, 0.5129], ["N", 0.5, 0.5, 0.5129], ["N", 0.6667, 0.8333, 0.5129], ["N", 0.5, 0.0, 0.5129], ["N", 0.6667, 0.3333, 0.5129], ["N", 0.8333, 0.6667, 0.5129], ["N", 0.8333, 0.1667, 0.5129], ["Ga", 0.0, 0.5, 0.4725], ["Ga", 0.1667, 0.8333, 0.4725], ["Ga", 0.0, 0.0, 0.4725], ["Ga", 0.1667, 0.3333, 0.4725], ["Ga", 0.3333, 0.6667, 0.4725], ["Ga", 0.3333, 0.1667, 0.4725], ["Ga", 0.5, 0.5, 0.4725], ["Ga", 0.6667, 0.8333, 0.4725], ["Ga", 0.5, 0.0, 0.4725], ["Ga", 0.6667, 0.3333, 0.4725], ["Ga", 0.8333, 0.6667, 0.4725], ["Ga", 0.8333, 0.1667, 0.4725], ["N", 0.1667, 0.6667, 0.4593], ["N", 0.3333, 1.0, 0.4593], ["N", 0.1667, 0.1667, 0.4593], ["N", 0.3333, 0.5, 0.4593], ["N", 0.5, 0.8333, 0.4593], ["N", 0.5, 0.3333, 0.4593], ["N", 0.6667, 0.6667, 0.4593], ["N", 0.8333, 1.0, 0.4593], ["N", 0.6667, 0.1667, 0.4593], ["N", 0.8333, 0.5, 0.4593], ["N", 0.0, 0.8333, 0.4593], ["N", 1.0, 0.3333, 0.4593], ["Ga", 0.1667, 0.6667, 0.4188], ["Ga", 0.3333, 1.0, 0.4188], ["Ga", 0.1667, 0.1667, 0.4188], ["Ga", 0.3333, 0.5, 0.4188], ["Ga", 0.5, 0.8333, 0.4188], ["Ga", 0.5, 0.3333, 0.4188], ["Ga", 0.6667, 0.6667, 0.4188], ["Ga", 0.8333, 1.0, 0.4188], ["Ga", 0.6667, 0.1667, 0.4188], ["Ga", 0.8333, 0.5, 0.4188], ["Ga", 0.0, 0.8333, 0.4188], ["Ga", 1.0, 0.3333, 0.4188], ["N", 0.0, 0.5, 0.4056], ["N", 0.1667, 0.8333, 0.4056], ["N", 0.0, 0.0, 0.4056], ["N", 0.1667, 0.3333, 0.4056], ["N", 0.3333, 0.6667, 0.4056], ["N", 0.3333, 0.1667, 0.4056], ["N", 0.5, 0.5, 0.4056], ["N", 0.6667, 0.8333, 0.4056], ["N", 0.5, 0.0, 0.4056], ["N", 0.6667, 0.3333, 0.4056], ["N", 0.8333, 0.6667, 0.4056], ["N", 0.8333, 0.1667, 0.4056], ["Ga", 0.0, 0.5, 0.3651], ["Ga", 0.1667, 0.8333, 0.3651], ["Ga", 0.0, 0.0, 0.3651], ["Ga", 0.1667, 0.3333, 0.3651], ["Ga", 0.3333, 0.6667, 0.3651], ["Ga", 0.3333, 0.1667, 0.3651], ["Ga", 0.5, 0.5, 0.3651], ["Ga", 0.6667, 0.8333, 0.3651], ["Ga", 0.5, 0.0, 0.3651], ["Ga", 0.6667, 0.3333, 0.3651], ["Ga", 0.8333, 0.6667, 0.3651], ["Ga", 0.8333, 0.1667, 0.3651], ["N", 0.1667, 0.6667, 0.3519], ["N", 0.3333, 1.0, 0.3519], ["N", 0.1667, 0.1667, 0.3519], ["N", 0.3333, 0.5, 0.3519], ["N", 0.5, 0.8333, 0.3519], ["N", 0.5, 0.3333, 0.3519], ["N", 0.6667, 0.6667, 0.3519], ["N", 0.8333, 1.0, 0.3519], ["N", 0.6667, 0.1667, 0.3519], ["N", 0.8333, 0.5, 0.3519], ["N", 0.0, 0.8333, 0.3519], ["N", 1.0, 0.3333, 0.3519], ["H", 0.3333, 1.0, 0.3308], ["H", 0.1667, 0.1667, 0.3308], ["H", 0.3333, 0.5, 0.3308], ["H", 0.5, 0.8333, 0.3308], ["H", 0.6667, 0.6667, 0.3308], ["H", 0.6667, 0.1667, 0.3308], ["H", 0.8333, 0.5, 0.3308], ["H", 0.0, 0.8333, 0.3308], ["H", 1.0, 0.3333, 0.3308], ["Ga", 0.0045, 0.5029, 0.0022], ["Ga", 0.1705, 0.835, 0.9999], ["Ga", 0.0023, 0.9983, 0.0008], ["Ga", 0.1722, 0.3352, 0.0067], ["Ga", 0.3365, 0.6713, 0.9995], ["Ga", 0.3429, 0.1741, 0.9982], ["Ga", 0.5026, 0.503, 0.0009], ["Ga", 0.6716, 0.841, 0.9992], ["Ga", 0.5004, 0.0005, 0.9994], ["Ga", 0.6673, 0.3355, 0.9987], ["Ga", 0.8396, 0.6675, 0.997], ["Ga", 0.8364, 0.1675, 0.0001], ["N", 0.1716, 0.6684, 0.0142], ["N", 0.3346, 0.0039, 0.0127], ["N", 0.1719, 0.1675, 0.0127], ["N", 0.3353, 0.5038, 0.0145], ["N", 0.5032, 0.8352, 0.0132], ["N", 0.5048, 0.3388, 0.014], ["N", 0.6748, 0.6728, 0.0112], ["N", 0.8392, 0.0045, 0.0138], ["N", 0.6701, 0.1687, 0.0123], ["N", 0.835, 0.5007, 0.0128], ["N", 0.0015, 0.8315, 0.0133], ["N", 0.0029, 0.3341, 0.0133], ["Ga", 0.1682, 0.6677, 0.0539], ["Ga", 0.3333, 0.0004, 0.053], ["Ga", 0.1678, 0.1648, 0.054], ["Ga", 0.3352, 0.5025, 0.0546], ["Ga", 0.5006, 0.8339, 0.0533], ["Ga", 0.5007, 0.3337, 0.0536], ["Ga", 0.6693, 0.6684, 0.0525], ["Ga", 0.8337, 0.0002, 0.0537], ["Ga", 0.6664, 0.1669, 0.053], ["Ga", 0.8322, 0.5003, 0.0532], ["Ga", 0.9997, 0.8317, 0.0533], ["Ga", 0.9988, 0.3332, 0.0545], ["N", 0.0, 0.5, 0.0669], ["N", 0.1667, 0.8333, 0.0669], ["N", 0.0, 0.0, 0.0669], ["N", 0.1667, 0.3333, 0.0669], ["N", 0.3333, 0.6667, 0.0669], ["N", 0.3333, 0.1667, 0.0669], ["N", 0.5, 0.5, 0.0669], ["N", 0.6667, 0.8333, 0.0669], ["N", 0.5, 0.0, 0.0669], ["N", 0.6667, 0.3333, 0.0669], ["N", 0.8333, 0.6667, 0.0669], ["N", 0.8333, 0.1667, 0.0669], ["Ga", 0.0, 0.5, 0.1073], ["Ga", 0.1667, 0.8333, 0.1073], ["Ga", 0.0, 0.0, 0.1073], ["Ga", 0.1667, 0.3333, 0.1073], ["Ga", 0.3333, 0.6667, 0.1073], ["Ga", 0.3333, 0.1667, 0.1073], ["Ga", 0.5, 0.5, 0.1073], ["Ga", 0.6667, 0.8333, 0.1073], ["Ga", 0.5, 0.0, 0.1073], ["Ga", 0.6667, 0.3333, 0.1073], ["Ga", 0.8333, 0.6667, 0.1073], ["Ga", 0.8333, 0.1667, 0.1073], ["N", 0.1667, 0.6667, 0.1206], ["N", 0.3333, 1.0, 0.1206], ["N", 0.1667, 0.1667, 0.1206], ["N", 0.3333, 0.5, 0.1206], ["N", 0.5, 0.8333, 0.1206], ["N", 0.5, 0.3333, 0.1206], ["N", 0.6667, 0.6667, 0.1206], ["N", 0.8333, 1.0, 0.1206], ["N", 0.6667, 0.1667, 0.1206], ["N", 0.8333, 0.5, 0.1206], ["N", 0.0, 0.8333, 0.1206], ["N", 1.0, 0.3333, 0.1206], ["Ga", 0.1667, 0.6667, 0.161], ["Ga", 0.3333, 1.0, 0.161], ["Ga", 0.1667, 0.1667, 0.161], ["Ga", 0.3333, 0.5, 0.161], ["Ga", 0.5, 0.8333, 0.161], ["Ga", 0.5, 0.3333, 0.161], ["Ga", 0.6667, 0.6667, 0.161], ["Ga", 0.8333, 1.0, 0.161], ["Ga", 0.6667, 0.1667, 0.161], ["Ga", 0.8333, 0.5, 0.161], ["Ga", 0.0, 0.8333, 0.161], ["Ga", 1.0, 0.3333, 0.161], ["N", 0.0, 0.5, 0.1742], ["N", 0.1667, 0.8333, 0.1742], ["N", 0.0, 0.0, 0.1742], ["N", 0.1667, 0.3333, 0.1742], ["N", 0.3333, 0.6667, 0.1742], ["N", 0.3333, 0.1667, 0.1742], ["N", 0.5, 0.5, 0.1742], ["N", 0.6667, 0.8333, 0.1742], ["N", 0.5, 0.0, 0.1742], ["N", 0.6667, 0.3333, 0.1742], ["N", 0.8333, 0.6667, 0.1742], ["N", 0.8333, 0.1667, 0.1742], ["Ga", 0.0, 0.5, 0.2147], ["Ga", 0.1667, 0.8333, 0.2147], ["Ga", 0.0, 0.0, 0.2147], ["Ga", 0.1667, 0.3333, 0.2147], ["Ga", 0.3333, 0.6667, 0.2147], ["Ga", 0.3333, 0.1667, 0.2147], ["Ga", 0.5, 0.5, 0.2147], ["Ga", 0.6667, 0.8333, 0.2147], ["Ga", 0.5, 0.0, 0.2147], ["Ga", 0.6667, 0.3333, 0.2147], ["Ga", 0.8333, 0.6667, 0.2147], ["Ga", 0.8333, 0.1667, 0.2147], ["N", 0.1667, 0.6667, 0.2279], ["N", 0.3333, 1.0, 0.2279], ["N", 0.1667, 0.1667, 0.2279], ["N", 0.3333, 0.5, 0.2279], ["N", 0.5, 0.8333, 0.2279], ["N", 0.5, 0.3333, 0.2279], ["N", 0.6667, 0.6667, 0.2279], ["N", 0.8333, 1.0, 0.2279], ["N", 0.6667, 0.1667, 0.2279], ["N", 0.8333, 0.5, 0.2279], ["N", 0.0, 0.8333, 0.2279], ["N", 1.0, 0.3333, 0.2279], ["H", 0.3333, 1.0, 0.249], ["H", 0.1667, 0.1667, 0.249], ["H", 0.3333, 0.5, 0.249], ["H", 0.5, 0.8333, 0.249], ["H", 0.6667, 0.6667, 0.249], ["H", 0.6667, 0.1667, 0.249], ["H", 0.8333, 0.5, 0.249], ["H", 0.0, 0.8333, 0.249], ["H", 1.0, 0.3333, 0.249], ["O", 0.3409, 0.6582, 0.9618], ["O", 0.6402, 0.6291, 0.7747], ["Mg", 0.8927, 0.9106, 0.6888], ["Mg", 0.0789, 0.7752, 0.691], ["O", 0.3978, 0.6463, 0.6659], ["Si", 0.1467, 0.7849, 0.7608], ["Si", 0.8395, 0.6181, 0.6527], ["O", 0.4901, 0.4789, 0.7125], ["O", 0.8298, 0.6488, 0.8128], ["Si", 0.7102, 0.9461, 0.7329], ["Si", 0.8228, 0.9941, 0.6296], ["Si", 0.6386, 0.861, 0.8391], ["O", 0.8146, 0.0976, 0.7187], ["Mg", 0.1582, 0.6657, 0.6309], ["O", 0.9566, 0.2088, 0.8434], ["Si", 0.1495, 0.0975, 0.7124], ["Mg", 0.0659, 0.1185, 0.8326], ["O", 0.9331, 0.5528, 0.6674], ["O", 0.8635, 0.178, 0.9611], ["O", 0.8825, 0.2886, 0.6683], ["O", 0.0225, 0.6373, 0.918], ["O", 0.4551, 0.987, 0.6162], ["O", 0.488, 0.7334, 0.8507], ["O", 0.0212, 0.4866, 0.6167], ["O", 0.5499, 0.8977, 0.7245], ["O", 0.6695, 0.8698, 0.6174], ["Si", 0.5013, 0.0144, 0.9302], ["Si", 0.5477, 0.4105, 0.636], ["O", 0.5715, 0.4095, 0.8069], ["O", 0.3139, 0.205, 0.7184], ["Si", 0.0147, 0.8749, 0.8779], ["Si", 0.0128, 0.0069, 0.9318], ["O", 0.0305, 0.2856, 0.904], ["O", 0.4394, 0.3699, 0.7594], ["O", 0.0875, 0.9412, 0.7025], ["O", 0.1269, 0.4828, 0.6787], ["O", 0.6256, 0.9613, 0.8172], ["Mg", 0.8881, 0.0956, 0.8782], ["Si", 0.2695, 0.6399, 0.6825], ["O", 0.3135, 0.3623, 0.8931], ["O", 0.4959, 0.1535, 0.9218], ["O", 0.7493, 0.833, 0.7203], ["O", 0.9, 0.7575, 0.6702], ["O", 0.5718, 0.2059, 0.6893], ["O", 0.6993, 0.9445, 0.7663], ["O", 0.4776, 0.5169, 0.9647], ["Si", 0.7746, 0.735, 0.7954], ["O", 0.0985, 0.7025, 0.7882], ["O", 0.7117, 0.7803, 0.8231], ["O", 0.6152, 0.1349, 0.7805], ["O", 0.1513, 0.79, 0.9634], ["O", 0.5431, 0.9784, 0.6683], ["Si", 0.51, 0.2765, 0.9425], ["O", 0.9564, 0.9843, 0.6181], ["O", 0.4791, 0.99, 0.9628], ["O", 0.8745, 0.0174, 0.9216], ["O", 0.3091, 0.8301, 0.7547], ["Mg", 0.0223, 0.2428, 0.7246], ["Si", 0.5044, 0.4691, 0.7858], ["O", 0.1504, 0.1487, 0.9227], ["O", 0.8736, 0.6525, 0.9585], ["O", 0.096, 0.1633, 0.6879], ["O", 0.0064, 0.0086, 0.8664], ["O", 0.4093, 0.3414, 0.6549], ["O", 0.8602, 0.374, 0.8183], ["O", 0.2762, 0.6576, 0.8793], ["Si", 0.0213, 0.6521, 0.951], ["O", 0.2896, 0.1177, 0.6152], ["O", 0.3337, 0.0326, 0.6597], ["O", 0.1532, 0.872, 0.8728], ["O", 0.5162, 0.5151, 0.6164], ["Si", 0.0477, 0.9937, 0.7702], ["Si", 0.4776, 0.4747, 0.8994], ["Si", 0.3869, 0.845, 0.7261], ["Si", 0.9605, 0.4369, 0.6829], ["O", 0.4609, 0.6037, 0.9164], ["O", 0.5352, 0.404, 0.9215], ["Mg", 0.9949, 0.3188, 0.6346], ["Si", 0.2498, 0.4854, 0.8116], ["Si", 0.178, 0.2997, 0.9126], ["O", 0.8582, 0.1583, 0.7937], ["O", 0.0956, 0.3738, 0.8017], ["O", 0.0525, 0.0833, 0.7413], ["O", 0.6031, 0.3261, 0.6177], ["Mg", 0.4951, 0.7899, 0.8917], ["O", 0.3712, 0.2148, 0.9618], ["O", 0.2626, 0.6372, 0.8197], ["O", 0.2138, 0.7376, 0.6684], ["O", 0.2185, 0.3741, 0.7324], ["O", 0.8551, 0.6399, 0.6198], ["O", 0.004, 0.9824, 0.964], ["O", 0.6929, 0.8931, 0.9628], ["Mg", 0.4913, 0.8279, 0.6409], ["O", 0.405, 0.8815, 0.9113], ["O", 0.1847, 0.8466, 0.617], ["Mg", 0.8566, 0.6676, 0.9136], ["Si", 0.3783, 0.5527, 0.9467], ["O", 0.7616, 0.5354, 0.719], ["Mg", 0.9955, 0.3593, 0.9384], ["O", 0.1758, 0.3279, 0.6223], ["Mg", 0.6592, 0.6341, 0.7302], ["O", 0.8885, 0.8573, 0.7761], ["O", 0.8368, 0.4671, 0.7659], ["Si", 0.3566, 0.3645, 0.7304], ["O", 0.3827, 0.5041, 0.7947], ["Mg", 0.2083, 0.771, 0.8963], ["Mg", 0.2149, 0.1954, 0.6491], ["O", 0.6504, 0.3341, 0.9614], ["Si", 0.6912, 0.052, 0.7885], ["O", 0.3351, 0.6693, 0.6169], ["Mg", 0.589, 0.3875, 0.696], ["O", 0.2786, 0.4608, 0.8444], ["O", 0.3042, 0.6855, 0.7142], ["O", 0.9285, 0.4284, 0.7159], ["O", 0.0998, 0.087, 0.7968], ["O", 0.8703, 0.7238, 0.8748], ["Si", 0.3201, 0.9965, 0.6271], ["O", 0.6631, 0.0477, 0.9233], ["O", 0.0357, 0.6848, 0.7338], ["Si", 0.4577, 0.0488, 0.6816], ["O", 0.6734, 0.502, 0.6592], ["Si", 0.768, 0.0291, 0.9437], ["Si", 0.3179, 0.624, 0.8504], ["Si", 0.8854, 0.5279, 0.7355], ["Mg", 0.6797, 0.3222, 0.7912], ["Mg", 0.3522, 0.5073, 0.6367], ["O", 0.998, 0.8771, 0.914], ["O", 0.8454, 0.1451, 0.6169], ["O", 0.5819, 0.5438, 0.875], ["Mg", 0.9359, 0.5594, 0.8014], ["O", 0.7003, 0.9299, 0.869], ["O", 0.2208, 0.4085, 0.9403], ["O", 0.8136, 0.9932, 0.6624], ["O", 0.0076, 0.5049, 0.9635], ["Si", 0.9373, 0.2828, 0.8159], ["Mg", 0.7363, 0.1073, 0.6816], ["O", 0.3611, 0.9515, 0.7072], ["O", 0.143, 0.9294, 0.76], ["Mg", 0.724, 0.6198, 0.8474]]}, "definitions": "The barrier for holes is the channel's valence edge less the insulator's, and that for electrons is the insulator's conduction edge less the channel's. By our own rule, the glass's valence edge passes over one filled level for every 20 anions, which in oxides usually puts it 0.2 to 0.7 eV under the highest, and with nitrogen can put it further. Its conduction edge passes over up to as many empty levels that are spread over fewer than ten atoms.", "run_times": ["r²SCAN and HSE06 on the channel's crystal (4 atoms): 11 s on 16 vCPUs (Intel Xeon).", "melt, quench and vibrations of the glass with PET-MAD, 6 runs (117 atoms): 1,470 to 2,475 s each on 4 vCPUs (AMD EPYC, Intel Xeon).", "r²SCAN relaxation of the glass in the DFT code, 6 runs (117 atoms): 83 to 596 s each on 16 vCPUs (AMD EPYC, Intel Xeon).", "levels of the glass in the DFT code, once with HSE06 and twice with dielectric-dependent PBE0, 6 runs (117 atoms): 192 to 571 s each on 16 vCPUs (AMD EPYC, Intel Xeon).", "melt and quench of the insulator on the channel with PET-MAD, 10 runs (307 atoms): 1,361 to 2,527 s each on 16 vCPUs (AMD EPYC, Intel Xeon).", "r²SCAN relaxation of the stack in the DFT code, 10 runs (397 atoms): 345 to 885 s each on 16 vCPUs (AMD EPYC, Intel Xeon)."]}